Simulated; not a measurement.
{"formula": "Ba4PtO6", "space_group": "R-3c", "property": "quasiparticle band gap", "method": {"name": "G₀W₀ from r²SCAN, without phonons or spin–orbit coupling, but for the values that name the coupling", "program": "dft", "known_error": "In our tests on nine compounds of Fe, Co, Ni, Ru or Pt without moments, whose gaps are under 3 eV, G₀W₀ from r²SCAN missed the measured gap by 0.25 eV on average, and was usually too wide."}, "notes": ["For the gap with spin–orbit coupling, each band edge is moved as the coupling moves it in r²SCAN.", "Excitons absorb light below this gap: by some tens of meV in a covalent semiconductor, by up to several tenths of an eV in an oxide, and by 1 to 4 eV where molecular ions or separate groups, such as NO₂⁻ or VO₄³⁻, hold them.", "The DFT code gives the quasiparticle levels, and our own scripts extrapolate them in plane waves and k-points and interpolate them onto a denser mesh of k-points.", "Coordinates of k are in the reciprocal axes of the conventional cell."], "structure": {"cell": {"a": 10.244, "c": 12.706}, "sites": [["Ba", "6a", 0, 0, 0.25], ["Ba", "18e", 0.3689, 0, 0.25], ["Pt", "6b", 0, 0, 0], ["O", "36f", 0.0217, 0.1769, 0.4057]], "relaxed_in": "r²SCAN", "starting_structure": "a measured one from the Crystallography Open Database"}, "values": {"band_gap_eV": 3.72, "gap_type": "indirect", "valence_top_at": "Γ", "conduction_bottom_at": "near k = (0.33, 0.33, 0)", "least_direct_gap_eV": 3.9, "least_direct_gap_at": "near k = (0.33, 0.33, 0)", "numerical_error_eV": 0.08, "quasiparticle_weight_at_valence_top": 0.76, "quasiparticle_weight_at_conduction_bottom": 0.79, "gap_between_the_same_states_in_r²SCAN_eV": 2.22, "gap_between_the_same_states_with_bare_exchange_eV": 11.5, "band_gap_with_spin_orbit_eV": 3.73, "least_direct_gap_with_spin_orbit_eV": 3.84}, "ground_state": {"method": "r²SCAN", "program": "dft", "energy_above_hull_meV_per_atom": 0, "band_gap_eV": 2.21, "band_gap_with_spin_orbit_eV": 2.22, "magnetic_order": "none"}, "notes_on_the_results": {"notes": ["On 16 k-points, with the screening and the empty bands cut off at 100 eV, G₀W₀'s gap is an unconverged 3.44 eV. Extrapolating the mesh, from 8 and 16 points, changes that by 0.00 eV. Extrapolating the basis, by runs with harder PAW files and cutoffs of up to 260 eV on a coarser mesh, and by a remainder that is fitted to higher cutoffs in small cells, changes it by +0.28 eV. An edge lies between the mesh's points, where the correction is interpolated. The numerical error is about ±0.08 eV, mostly from the basis.", "Spin–orbit coupling changes r²SCAN's gap by under 0.02 eV."]}, "run_times": {"this_property": ["G₀W₀@r²SCAN quasiparticle energies with their ground state, 3 runs (22 atoms): from 27 s (4 k-points, 968 bands, 100 eV screening cutoff) to 64 s (4 k-points, 1,034 bands, 105 eV screening cutoff) on 4 vCPUs (AMD EPYC), summing to 2.4 min.", "G₀W₀@r²SCAN quasiparticle energies with their ground state, 2 runs (22 atoms): 24 s (16 k-points, 968 bands, 100 eV screening cutoff) and 42 s (4 k-points, 1,946 bands, 165 eV screening cutoff) on 16 vCPUs (AMD EPYC).", "G₀W₀@r²SCAN quasiparticle energies with their ground state (22 atoms, 4 k-points, 3,758 bands, 260 eV screening cutoff): 55 s on 60 vCPUs (Intel Xeon).", "r²SCAN+SOC single point with band energies (22 atoms, 32 k-points, with a search for the band edges over many further k-points): 19 s on 16 vCPUs (AMD EPYC).", "r²SCAN single point with band energies (22 atoms, 32 k-points, bands at 1 k-point): 12 s on 4 vCPUs (AMD EPYC).", "Together these used 88 vCPU-minutes."]}}